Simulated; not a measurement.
{"formula": "CaLuAuTe3", "space_group": "P2_1/m", "property": "Bader charges", "method": {"name": "r²SCAN+rVV10, with Bader's analysis of the density", "program": "our DFT code", "known_error": "In our tests on over 100 crystals, our DFT code's and VASP's mean charges of an element differed by 0.01 e in the median, and by about 0.3 e at most, in perchlorates, where our DFT code's match a calculation with all the electrons."}, "notes": ["Sites are numbered by element in the order of the structure's list, and are given only where an element's atoms differ by 0.05 e or more.", "A Bader charge is not an oxidation state: in a salt it's usually smaller, and in an alloy it also counts how the atoms share the space.", "Our own script averages the atoms' charges, and gives any maximum of the density on a bond between two like atoms of a non-metal or metalloid to those atoms.", "The values leave out spin–orbit coupling.", "The remaining notes are on the crystal's structure and ground state.", "Without spin–orbit coupling, a narrow gap in r²SCAN+rVV10 of a compound of Sb, Te, Hg or Tl can be too wide as well as too narrow."], "values": {"mean_charges_e": {"Ca": 1.48, "Lu": 1.8, "Au": -0.39, "Te": -0.96}, "charges_of_unlike_sites_e": {"Te1": -0.96, "Te2": -1.29, "Te3": -0.64}, "mean_basin_volumes_Å3": {"Ca": 14.9, "Lu": 15.3, "Au": 23.7, "Te": 38.9}}, "structure": {"cell": {"a": 8.249, "b": 4.216, "c": 10.079, "beta": 103.34}, "sites": [["Ca", "2e", 0.2105, 0.25, 0.2812], ["Lu", "2e", 0.681, 0.25, 0.1735], ["Au", "2e", 0.0921, 0.25, 0.5865], ["Te", "2e", 0.0704, 0.25, 0.855], ["Te", "2e", 0.5855, 0.25, 0.8589], ["Te", "2e", 0.7071, 0.25, 0.4741]], "relaxed_in": "r²SCAN+rVV10", "starting_structure": "a calculated one from the Open Quantum Materials Database"}, "ground_state": {"method": "r²SCAN+rVV10", "program": "our DFT code", "energy_above_hull_meV_per_atom": 34, "magnetic_order": "none"}, "run_times": {"this_property": ["Our DFT code, r²SCAN+rVV10 single point with Bader charges (12 atoms, 120 k-points): 23 s on 16 vCPUs (Intel Xeon)."]}}